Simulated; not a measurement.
{"material": "amorphous SiO₂/largely crystalline HfO₂ with an oxide layer of 75% Be and 25% Th", "family": "dipole layers between amorphous silica and largely crystalline hafnia", "design": {"dopant": "Be", "codopant": "Th", "share": 25}, "added_cations_1e14_per_cm2": {"Be": 5.44, "Th": 1.81}, "method": "Learned potentials made this structure. NEP89 quenched the two films, and PET-MAD relaxed them, and then, with every mass set to 25 u, melted the middle of the stack at 5000 K, held it at 3200 K for 4.5 ps, cooled it to 1400 K in 9 ps and then to 100 K, and relaxed it. r²SCAN at 500 eV (PAW, Γ point, dipole correction) then relaxed it for up to 12 steps, towards 0.12 eV/Å. Atoms tagged 0 stayed where the potentials put them, and those tagged 2 moved as one body. The undoped stacks' and crystalline oxides' values were calculated beforehand in the DFT code, with the same PAW files. A threshold shift is the vacuum step of a blank, which is the same stack with a layer of HfO₂, less this stack's.", "check_against_measurements": "This method missed its check: for six elements, differences between mean shifts were 0.32 V off, where 0.25 was allowed and predicting no change gives 0.44. That supports a large change's direction, and not its size. The other quantities are unchecked. No measured shift was compared for Be. No measured shift was compared for Th.", "limits": "There is no silicon channel, gate metal or fixed charge, and the layer was put at the interface by hand. The potentials have no explicit long-range electrostatics. PET-MAD's energies favour large dipoles more than r²SCAN's do, so it probably exaggerates differences between layers. The slab's free faces can set its gap. The melt's height is fixed by an assumed volume for each oxide, which the added thickness mostly repeats.", "note": "This is one small glass. Its step scatters from glass to glass by 0.6 to 1.2 V, depending on the layer, so only the mean of many is a prediction. A state's shares are as the DFT code divides it among the atoms, and another division would give other shares.", "zero_of_the_shifts": "The blank only adds HfO₂ to HfO₂, which should shift nothing, yet its vacuum step lies 0.26 ± 0.05 V from that of the stack with no layer, for an unknown cause. So the zero of these shifts is unsure by about that much, and those from the blank were mostly more negative than the measured ones. This layer's mean shift is negative from the blank and positive from the stack with no layer, so the calculation doesn't show which way it moves a threshold.", "threshold_shift_of_all_cells_V": {"mean": -0.109, "standard_error": 0.065, "cells": 127, "mean_from_the_stack_with_no_layer": 0.157}, "r2SCAN": {"vacuum_step_hafnia_less_silica_eV": -1.572, "slab_gap_eV": 3.963, "highest_filled_state_shares": {"Si": 0.0, "O": 0.93, "Hf": 0.06, "Be": 0.0, "Th": 0.01}, "lowest_empty_state_shares": {"Si": 0.0, "O": 0.4, "Hf": 0.59, "Be": 0.0, "Th": 0.01}, "threshold_shift_V": 0.305, "largest_force_left_eV_per_angstrom": 0.088, "dopants": {"Be": {"effective_coordination_number": 3.23, "oxygen_bond_angstrom": 1.572, "share_of_its_oxygens_on_Si": 0.29, "share_of_its_oxygens_on_Hf": 0.76}, "Th": {"effective_coordination_number": 6.14, "oxygen_bond_angstrom": 2.37, "share_of_its_oxygens_on_Si": 0.07, "share_of_its_oxygens_on_Hf": 0.93}}, "Si_O_Si_bridges": 44, "oxygens_on_one_Si": 8, "O_O_bonds": 0}, "structure_from_the_learned_potentials": {"cell_angstrom": [10.5, 10.5, 28.0], "elements": "Si O Si O O O O O O Si O O Si O O O Si O O O Si O O O Si O O O O O Si O Si Si Si Si Si Si O O O O O Si Si O O O Si O O Si O Si Si O O Si O Si O O O O Si O O O O O Si O O O O Hf O O O O Hf O O Hf O Hf Hf O O O O O Hf O Hf O Hf O Hf Hf Hf O Hf O Hf O Hf O Hf O O Hf O O Hf O Hf O O O O O O Hf Hf Hf Hf O O O O Hf O O O O O O O O O Hf O O O O O Be Be Be Be O O O O Be Be Th Th O O O", "tags": "110101100111101110000000111110101111000111001001001010011001101110010001122221121222121211112112111212122211222112112211121112211222222211112212111111111111111111", "positions_angstrom": [[0.351, 8.632, 13.667], [5.583, 9.813, 14.528], [9.562, 9.841, 6.418], [9.879, 4.985, 11.009], [8.583, 8.67, 5.81], [7.64, 1.37, 14.939], [1.096, 1.112, 11.71], [3.155, 3.699, 7.973], [9.185, 4.072, 5.713], [3.134, 5.901, 13.113], [9.757, 9.943, 10.983], [7.562, 5.087, 12.139], [7.244, 7.261, 9.529], [2.905, 9.26, 7.705], [1.535, 9.852, 9.834], [3.301, 2.435, 11.266], [3.026, 9.679, 9.256], [1.441, 1.63, 7.408], [7.373, 2.01, 5.892], [2.531, 6.176, 7.423], [7.741, 3.559, 6.344], [5.068, 5.57, 7.702], [2.299, 7.861, 5.482], [6.284, 1.317, 8.164], [1.7, 2.505, 11.219], [1.278, 2.911, 9.704], [7.99, 8.121, 10.658], [5.712, 6.041, 17.498], [7.767, 6.712, 14.331], [8.574, 0.166, 7.435], [4.22, 7.017, 10.512], [7.752, 3.458, 8.0], [8.061, 5.31, 13.664], [6.819, 2.665, 9.088], [4.507, 1.654, 10.528], [8.684, 9.032, 11.776], [7.122, 0.737, 6.908], [2.515, 6.272, 5.805], [0.587, 4.054, 7.428], [3.501, 5.734, 9.789], [5.44, 0.918, 11.603], [3.632, 4.397, 13.215], [2.121, 0.061, 5.504], [1.067, 1.28, 5.84], [8.282, 4.71, 10.718], [4.037, 5.784, 5.328], [10.129, 0.573, 5.505], [3.861, 0.551, 9.499], [3.575, 5.255, 8.257], [0.416, 9.106, 6.929], [5.362, 2.854, 9.786], [7.108, 8.424, 6.508], [7.822, 3.168, 10.351], [5.492, 5.781, 6.142], [1.964, 9.177, 6.379], [5.749, 7.06, 10.06], [3.641, 8.441, 10.067], [1.657, 3.068, 8.145], [7.347, 8.009, 8.068], [0.326, 4.927, 12.324], [7.885, 5.759, 9.539], [6.373, 9.893, 6.349], [2.771, 0.27, 14.758], [1.552, 5.962, 12.582], [0.829, 10.108, 11.247], [0.985, 2.749, 5.13], [1.237, 5.369, 5.257], [7.699, 9.984, 12.588], [6.233, 7.219, 5.876], [6.572, 4.59, 5.816], [0.334, 4.105, 5.828], [1.338, 9.152, 12.471], [7.461, 4.226, 14.69], [2.275, 8.178, 21.049], [0.512, 3.244, 22.864], [4.024, 7.064, 21.336], [5.769, 5.658, 20.85], [10.345, 2.333, 15.035], [9.5, 0.493, 16.656], [7.528, 0.438, 22.801], [5.828, 0.849, 18.629], [4.02, 3.248, 22.862], [0.518, 0.436, 22.807], [4.017, 1.813, 21.338], [4.568, 9.72, 18.341], [0.524, 7.061, 21.342], [9.072, 3.148, 18.697], [7.516, 3.247, 22.86], [3.367, 6.568, 14.613], [7.764, 4.643, 19.008], [9.222, 6.422, 16.631], [2.456, 0.431, 17.297], [9.266, 4.397, 22.437], [7.659, 1.682, 19.248], [5.757, 4.694, 18.918], [2.262, 0.401, 20.852], [9.193, 0.051, 18.69], [1.892, 5.799, 16.451], [6.538, 2.866, 15.738], [2.266, 4.396, 22.437], [3.606, 2.538, 17.395], [5.768, 2.929, 21.042], [4.045, 9.88, 16.026], [4.016, 5.688, 22.804], [0.514, 1.811, 21.335], [4.03, 8.496, 22.864], [9.33, 6.299, 18.631], [10.439, 1.704, 19.075], [5.769, 4.398, 22.431], [7.523, 8.497, 22.862], [5.774, 8.181, 21.041], [5.862, 8.073, 18.365], [8.56, 2.957, 16.774], [9.267, 5.657, 20.857], [3.898, 5.696, 16.508], [0.14, 9.367, 18.438], [9.277, 9.649, 22.433], [9.277, 8.179, 21.049], [3.764, 4.431, 18.174], [1.888, 2.836, 16.41], [0.53, 7.072, 19.259], [0.528, 8.494, 22.87], [5.937, 2.993, 17.81], [6.356, 0.686, 13.343], [1.195, 0.932, 15.71], [7.519, 1.813, 21.331], [5.776, 9.646, 22.432], [7.561, 7.233, 19.212], [4.078, 1.788, 19.221], [5.771, 0.404, 20.85], [7.515, 5.69, 22.809], [7.524, 7.064, 21.337], [4.02, 0.438, 22.806], [2.265, 2.925, 21.052], [9.272, 0.404, 20.846], [2.26, 5.653, 20.854], [4.467, 3.912, 15.722], [10.466, 9.921, 14.659], [4.122, 7.314, 19.205], [7.215, 9.803, 18.438], [0.518, 5.686, 22.814], [2.275, 9.647, 22.438], [2.822, 8.24, 16.559], [9.266, 2.931, 21.044], [5.42, 2.389, 14.054], [0.832, 7.511, 14.682], [8.11, 8.812, 15.67], [9.017, 1.782, 15.726], [8.46, 7.28, 15.552], [2.062, 7.212, 15.509], [9.211, 9.852, 15.602], [5.051, 1.143, 16.638], [9.526, 8.133, 12.851], [4.005, 6.804, 12.088], [9.764, 5.023, 13.62], [6.583, 8.885, 15.369], [4.374, 3.508, 14.124], [2.246, 8.906, 18.705], [0.162, 4.454, 15.911], [5.581, 8.34, 16.406], [10.367, 4.558, 18.178], [1.06, 3.5, 12.31]]}, "structure_after_r2SCAN": {"cell_angstrom": [10.5, 10.5, 28.0], "elements": "Si O Si O O O O O O Si O O Si O O O Si O O O Si O O O Si O O O O O Si O Si Si Si Si Si Si O O O O O Si Si O O O Si O O Si O Si Si O O Si O Si O O O O Si O O O O O Si O O O O Hf O O O O Hf O O Hf O Hf Hf O O O O O Hf O Hf O Hf O Hf Hf Hf O Hf O Hf O Hf O Hf O O Hf O O Hf O Hf O O O O O O Hf Hf Hf Hf O O O O Hf O O O O O O O O O Hf O O O O O Be Be Be Be O O O O Be Be Th Th O O O", "tags": "110101100111101110000000111110101111000111001001001010011001101110010001122221121222121211112112111212122211222112112211121112211222222211112212111111111111111111", "positions_angstrom": [[0.151, 8.573, 13.62], [5.334, 9.763, 14.531], [9.562, 9.841, 6.418], [9.863, 4.944, 10.935], [8.583, 8.67, 5.81], [7.389, 1.303, 14.931], [1.196, 1.067, 11.676], [3.155, 3.699, 7.973], [9.185, 4.072, 5.713], [3.074, 5.95, 13.005], [9.695, 10.044, 11.043], [7.519, 5.074, 12.046], [7.237, 7.257, 9.508], [2.905, 9.26, 7.705], [1.499, 9.716, 9.867], [3.282, 2.543, 11.236], [2.993, 9.695, 9.254], [1.441, 1.63, 7.408], [7.373, 2.01, 5.892], [2.531, 6.176, 7.423], [7.741, 3.559, 6.344], [5.068, 5.57, 7.702], [2.299, 7.861, 5.482], [6.284, 1.317, 8.164], [1.684, 2.508, 11.204], [1.239, 2.91, 9.695], [7.94, 8.213, 10.575], [5.618, 5.982, 17.456], [7.598, 6.653, 14.235], [8.574, 0.166, 7.435], [4.229, 7.058, 10.473], [7.752, 3.458, 8.0], [8.001, 5.282, 13.567], [6.8, 2.66, 9.072], [4.44, 1.698, 10.496], [8.575, 9.1, 11.736], [7.122, 0.737, 6.908], [2.515, 6.272, 5.805], [0.587, 4.054, 7.428], [3.478, 5.779, 9.774], [5.321, 0.9, 11.566], [3.614, 4.466, 13.094], [2.121, 0.061, 5.504], [1.067, 1.28, 5.84], [8.269, 4.692, 10.646], [4.037, 5.784, 5.328], [10.129, 0.573, 5.505], [3.721, 0.632, 9.473], [3.575, 5.255, 8.257], [0.416, 9.106, 6.929], [5.34, 2.865, 9.754], [7.108, 8.424, 6.508], [7.805, 3.143, 10.326], [5.492, 5.781, 6.142], [1.964, 9.177, 6.379], [5.764, 6.988, 10.063], [3.767, 8.52, 10.017], [1.657, 3.068, 8.145], [7.347, 8.009, 8.068], [0.285, 4.912, 12.258], [7.913, 5.775, 9.492], [6.373, 9.893, 6.349], [2.514, 0.13, 14.674], [1.497, 5.965, 12.458], [0.788, 10.083, 11.257], [0.985, 2.749, 5.13], [1.237, 5.369, 5.257], [7.552, 10.007, 12.561], [6.233, 7.219, 5.876], [6.572, 4.59, 5.816], [0.334, 4.105, 5.828], [1.206, 9.109, 12.498], [7.484, 4.149, 14.593], [1.965, 8.066, 20.976], [0.202, 3.133, 22.791], [3.714, 6.953, 21.262], [5.46, 5.546, 20.776], [10.069, 2.222, 14.991], [9.214, 0.384, 16.608], [7.218, 0.326, 22.727], [5.468, 0.786, 18.517], [3.71, 3.137, 22.789], [0.208, 0.324, 22.733], [3.708, 1.702, 21.264], [4.257, 9.626, 18.241], [0.214, 6.95, 21.269], [8.81, 3.036, 18.658], [7.206, 3.136, 22.786], [3.21, 6.625, 14.496], [7.533, 4.568, 18.943], [8.974, 6.339, 16.564], [1.949, -0.074, 17.144], [8.956, 4.285, 22.364], [7.328, 1.602, 19.173], [5.538, 4.636, 18.85], [1.952, 0.289, 20.779], [8.857, -0.07, 18.618], [1.747, 5.545, 16.183], [6.385, 2.916, 15.645], [1.956, 4.285, 22.364], [3.438, 2.722, 17.281], [5.458, 2.817, 20.969], [3.724, 9.761, 15.99], [3.706, 5.576, 22.73], [0.204, 1.699, 21.262], [3.72, 8.385, 22.79], [9.037, 6.193, 18.545], [10.148, 1.574, 19.018], [5.459, 4.286, 22.358], [7.214, 8.385, 22.788], [5.464, 8.069, 20.967], [5.599, 8.006, 18.321], [8.311, 2.853, 16.741], [8.957, 5.545, 20.783], [3.768, 5.934, 16.448], [-0.318, 9.128, 18.419], [8.967, 9.538, 22.36], [8.967, 8.067, 20.975], [3.573, 4.546, 18.074], [1.689, 2.627, 16.366], [0.277, 6.893, 19.192], [0.219, 8.382, 22.796], [5.684, 2.953, 17.693], [6.147, 0.628, 13.348], [0.936, 0.785, 15.622], [7.209, 1.701, 21.258], [5.467, 9.535, 22.359], [7.287, 7.16, 19.163], [3.767, 1.805, 19.097], [5.461, 0.293, 20.776], [7.205, 5.578, 22.736], [7.214, 6.952, 21.263], [3.71, 0.326, 22.732], [1.955, 2.813, 20.979], [8.962, 0.292, 20.772], [1.95, 5.541, 20.78], [4.357, 4.035, 15.631], [10.172, 9.832, 14.598], [3.853, 7.198, 19.11], [6.875, 9.731, 18.336], [0.208, 5.574, 22.741], [1.965, 9.535, 22.364], [2.642, 7.889, 16.544], [8.956, 2.82, 20.97], [5.269, 2.411, 13.995], [0.603, 7.45, 14.633], [7.803, 8.719, 15.643], [8.762, 1.676, 15.709], [8.21, 7.202, 15.503], [1.83, 7.011, 15.37], [8.911, 9.761, 15.547], [4.629, 1.081, 16.587], [9.363, 8.097, 12.755], [3.955, 6.902, 12.044], [9.704, 5.035, 13.534], [6.273, 8.775, 15.33], [4.284, 3.596, 14.069], [1.852, 8.66, 18.599], [-0.066, 4.302, 15.854], [5.236, 8.132, 16.315], [10.092, 4.449, 18.111], [0.988, 3.467, 12.308]]}, "run_times": ["melt and quench of 2 cells with the learned potential PET-MAD, 64 runs (162 atoms): 2,350 to 7,315 s each on 4 vCPUs (AMD EPYC, Intel Xeon).", "r²SCAN relaxation, 128 runs (162 atoms): 141 to 1,270 s each on 16 vCPUs (AMD EPYC, Intel Xeon).", "HSE06 single point, 4 runs (162 atoms): 645 to 1,052 s each on 16 vCPUs (AMD EPYC, Intel Xeon)."]}